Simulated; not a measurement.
{"formula": "TiAl5", "space_group": "P6_322", "property": "electric field gradients and quadrupole couplings", "method": {"name": "r²SCAN", "program": "dft", "known_error": "In our tests on 74 crystals, none a known magnet or with a U, 83 quadrupole couplings lay typically 10% from the measured ones, but small ones can be far off, and in four salts with nearly degenerate d orbitals Fe's Mössbauer splittings were mostly 1.6 to 3 times too large."}, "notes": ["The gradients are for atoms at rest. Vzz is the tensor's principal value of largest size. A coupling is the size of eQVzz/h, for the isotope's tabulated quadrupole moment Q (Stone, IAEA, INDC(NDS)-0833, 2021). A site's number counts its element's sites in the structure's order.", "The gradients are those of the magnetic state, whose order, uneven filling of the orbitals or slight distortion can give a site a gradient or an asymmetry that the structure's symmetry forbids. Where it makes a site's atoms differ, the largest is given. An NQR line leaves out the hyperfine field of that order, which would split it.", "The remaining notes are on the crystal's structure and ground state.", "r²SCAN can give a metal moments that are too large, or that the real one lacks, and can choose the wrong order."], "caution": "Some of these results are doubtful; see the notes after them.", "values": {"sites": {"Ti": {"Vzz_1e21_V_per_m2": 1.38, "asymmetry": 0.0, "isotope": "49Ti", "quadrupole_coupling_size_MHz": 8.27, "highest_NQR_line_MHz": 1.77}, "Al1": {"Vzz_1e21_V_per_m2": 1.83, "asymmetry": 0.0, "Vzz_axis": "along c", "isotope": "27Al", "quadrupole_coupling_size_MHz": 6.5, "highest_NQR_line_MHz": 1.95}, "Al2": {"Vzz_1e21_V_per_m2": 1.18, "asymmetry": 0.0, "Vzz_axis": "along c", "isotope": "27Al", "quadrupole_coupling_size_MHz": 4.19, "highest_NQR_line_MHz": 1.26}, "Al3": {"Vzz_1e21_V_per_m2": -2.69, "asymmetry": 0.6, "Vzz_axis": "at 17° to its shortest bond (to Ti)", "isotope": "27Al", "quadrupole_coupling_size_MHz": 9.55, "highest_NQR_line_MHz": 2.7}}}, "structure": {"cell": {"a": 4.923, "c": 9.121}, "sites": [["Ti", "2c", "1/3", "2/3", 0.25], ["Al", "2b", 0, 0, 0.25], ["Al", "2d", "1/3", "2/3", 0.75], ["Al", "6g", 0.666, 0, 0]], "relaxed_in": "r²SCAN", "starting_structure": "a calculated one from the Alexandria database"}, "ground_state": {"method": "r²SCAN", "program": "dft", "energy_above_hull_meV_per_atom": 89, "magnetic_order": "ferromagnetic"}, "notes_on_the_results": {"notes": ["By Löwdin's projections, Al1's p orbital along the axis of Vzz holds 0.62 electrons, and the two across it 0.76 each on average; Al2's p orbital along the axis of Vzz holds 0.67 electrons, and the two across it 0.78 each on average; Al3's p orbital along the axis of Vzz holds 0.84 electrons, and the two across it 0.65 each on average. These counts move charge from anions to cations, so they compare only between sites with like neighbours, and to about 0.03 electron. In our tests an imbalance of under 0.2 electron followed the gradient poorly.", "At Ti, a coarser mesh of k-points may change the gradient by up to a quarter, or by 0.04 × 10²¹ V/m² where it is small."]}, "run_times": {"this_property": ["r²SCAN single point with electric field gradients, 2 runs (12 atoms, spin-polarised): 11 s (1,183 k-points) and 19 s (600 k-points) on 16 vCPUs.", "r²SCAN single point (12 atoms, 600 k-points, spin-polarised): 10 s on 16 vCPUs (AMD EPYC).", "Together these used 11 vCPU-minutes."]}}